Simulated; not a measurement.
{"formula": "CdRh2O4", "space_group": "Fd-3m", "property": "large polarons", "method": {"name": "r²SCAN, by Fröhlich's model and Feynman's solution of it, from the band masses, the Born charges and the vibrations at Γ", "program": "dft", "known_error": "In our tests on six simple semiconductors and halides, the electrons' coupling lay within 20% of the value that follows from measurements in five (listed by Devreese, arXiv:cond-mat/0004497) and was half of it in CuCl (whose measured phonon we took from memory), and holes, edges of d or f bands and compounds of Pb, Bi or Po weren't tested."}, "notes": ["Masses are in electron masses, at the polar phonons' energy from each band edge, and α is the Fröhlich coupling. The model leaves out short-range forces, which can trap a carrier whatever its α.", "Here k is in the reciprocal vectors of the cell that is given.", "The remaining notes are on the crystal's structure and ground state.", "The gap of an oxide of Zn, Cd, In or tetravalent Sn in r²SCAN is often half the real one."], "caution": "Some of these results are doubtful; see the notes after them.", "values": {"electron_frohlich_coupling": 0.573, "electron_polaron_binding_meV": 30, "electron_polaron_mass_m_e": 0.67, "hole_frohlich_coupling": 1.23, "hole_polaron_binding_meV": 66, "hole_polaron_mass_m_e": 4.1, "mean_longitudinal_polar_phonon_meV": 53}, "structure": {"origin_choice": 2, "cell": {"a": 8.795}, "sites": [["Cd", "8a", 0.125, 0.125, 0.125], ["Rh", "16d", 0.5, 0.5, 0.5], ["O", "32e", 0.2679, 0.2679, 0.2679]], "relaxed_in": "r²SCAN", "starting_structure": "a measured one from the Crystallography Open Database"}, "ground_state": {"method": "r²SCAN", "program": "dft", "energy_above_hull_meV_per_atom": 0, "magnetic_order": "none"}, "notes_on_the_results": {"notes": ["ε∞ is 7.50 and ε₀ is 11.1, and 1/ε∞ − 1/ε₀, as a mean over directions, is 0.0435. The longitudinal polar modes that screen most lie between 18 and 77 meV. One mean stands for them only roughly.", "Electrons, at a point near k = (0.9, 0, 0): the conductivity mass is 0.60, and α uses ⟨√m⟩² = 0.61. Summed over the polar modes, α is 0.57, and with a mean phonon of 53 meV the length √(ħ/2mω) is 10.9 Å. The polaron is bound by 30.4 meV, and its mass is 0.67.", "Holes, at X: the conductivity mass is 3.3, and α uses ⟨√m⟩² = 2.8, over 2 bands. Summed over the polar modes, α is 1.23, and with a mean phonon of 53 meV the length √(ħ/2mω) is 5.1 Å. The polaron is bound by 65.6 meV, and its mass is 4.1. So heavy a carrier, with so short a length, may really be a small polaron, which this model doesn't describe.", "Each band within 0.12 eV of an edge is calculated out to 0.4 Å⁻¹ from it, and interpolated smoothly between the calculated directions. The conductivity mass is from the carriers' mean squared speed in those bands, by Boltzmann's weights. Their kT is set to two fifths of the phonons' energy, so that a parabolic band's current would be carried at that energy.", "For the coupling and the range of masses, a band is taken as a parabola in each direction, which understates α and the polaron's mass where it flattens further out. Where it doesn't reach the phonons' energy, the parabola is fitted where it comes nearest to that, and is rough. In the coupling, a split-off band counts by its Boltzmann factor at 300 K, or is left out if it's over 0.04 eV away and flat in some direction. A polaron's mass is the conductivity mass times the factor that Feynman's whole solution gives for the ellipsoid that best fits its band.", "With so narrow a calculated gap, ε∞ and a light band's mass can be far off, and the polarons' values with them."]}, "run_times": {"this_property": ["r²SCAN DFPT Γ-point phonons, permittivity and Born charges with their ground state (14 atoms, 5×5×5 k-mesh, further k-points of its own for the field's response): 44 s on 16 vCPUs (AMD EPYC).", "r²SCAN single point with band energies, 2 runs (14 atoms, 4×4×4 k-mesh): 12 s (bands at 50 k-points) and 13 s (bands at 56 k-points) on 4 vCPUs (AMD EPYC).", "r²SCAN single point with band energies (14 atoms, 4×4×4 k-mesh, bands at 169 k-points): 34 s on 4 vCPUs (Intel Xeon).", "Together these used 16 vCPU-minutes."]}}